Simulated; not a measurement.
{"formula": "Zr3Al", "space_group": "Pm-3m", "property": "the elastic constants, and the bulk, shear and Young's moduli", "method": {"name": "small strains, starting from the crystal as relaxed in BLYP", "program": "our DFT code", "run_in": "BLYP", "as_run": ["Our DFT code strained the relaxed crystal, in BLYP."], "in_general": "The cell is strained slightly along each independent direction, its atoms are relaxed, and the elastic constants are read from the stresses, in the ground state's own method and magnetic order. The moduli are Hill's means for a dense polycrystal at 0 K. They say how a perfect crystal gives at first, and nothing of when it yields or breaks. Our DFT code, VASP or ABINIT gives the forces and stresses, and our own scripts fit the constants to them. Outside our DFT code they also relax the atoms, and they correct VASP's stress for its cutoff."}, "notes": ["Our DFT code strained the relaxed crystal, in BLYP."], "structure": {"cell": {"a": 4.433}, "sites": [["Zr", "3c", 0, 0.5, 0.5], ["Al", "1a", 0, 0, 0]], "relaxed_in": "BLYP", "starting_structure": "a calculated one from the Materials Project"}, "values": {"bulk_modulus_in_GPa": 92, "shear_modulus_in_GPa": 48, "Young's_modulus_in_GPa": 123}, "notes_on_the_results": {"notes": ["Elastic constants in GPa (atoms relaxed under strains of about 2%): C₁₁ = 136, C₁₂ = 70.2, C₄₄ = 61.7.", "A polycrystal, by Hill's mean: bulk modulus 92.2 GPa, shear modulus 48.0 GPa, Young's modulus 123 GPa, Poisson's ratio 0.28."]}, "run_times": {"this_calculation": ["Our DFT code, BLYP relaxation in a fixed cell for the elastic constants, 2 runs (4 atoms, 17×17×17 k-mesh, 1 step): 6 to 7 s each on 16 vCPUs (AMD EPYC)."]}}